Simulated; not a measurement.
{"formula": "Rb3Tb2DyTe6", "space_group": "C2/m", "property": "orbital make-up of the electronic states", "method": {"name": "r²SCAN+rVV10, with Löwdin's projections of the states", "program": "our DFT code", "known_error": "In our tests on 61 crystals, our DFT code and VASP agreed within 0.05 eV on a centre and 1 point on a share nine times in ten, but another choice of orbitals often changes a share by 10 to 60% of itself, and typically moves a centre by 0.1 eV, or by 0.3 for an early metal's d and 0.7 for a metal's p."}, "notes": ["Our DFT code projects the states on free atoms' orbitals, made orthogonal by Löwdin's method, and our own script averages over energy, so counts and shares are approximate.", "A shell's centre is the mean energy of the middle 80% of its filled states, over all its element's atoms, and its marks are the means around their 10% and 90% points. Its count includes its share of the bonds, so a formally empty shell has one too.", "Energies are from the valence-band top, and states are counted down to −17 eV. A shell may have gaps between its marks, so its centre is a mean and needn't be a level. Weight in a distant band can pull a mark far out, and the centre too.", "The shares of the highest filled and the lowest empty state are means over any states that are degenerate with them. Those within 0.3 eV can differ, since a flatter band nearby can outweigh that state.", "The rest of the states lies in shells that aren't named, such as most elements' outer s, or in no orbital, as between the atoms. Most metals' empty p shells aren't projected on, so their neighbours' counts and shares take in part of that weight.", "The d shells of Tb and Dy are wide enough to take in part of the neighbours' states, so their weight in the filled states can be too high.", "These states are calculated without spin–orbit coupling, which would split Rb 4p and Te 5p.", "The remaining notes are on the crystal's structure and ground state.", "Tb and Dy are calculated as trivalent, with their 4f electrons held in the core, so those moments and levels are left out. Their PAW files are pslibrary's, regenerated with an added f projector that was set by agreement with VASP.", "The gap in r²SCAN+rVV10 is typically 20 to 30% too narrow, by our tests.", "With spin–orbit coupling a gap in r²SCAN+rVV10 is usually too narrow, so it needn't be nearer the real one than the gap without.", "The ground state's values with spin–orbit coupling are our DFT code's without it, plus the changes that VASP finds in r²SCAN, since our DFT code can't add it with our PAW files that hold 4f electrons in the core."], "caution": "The crystal's structure or ground state is in some doubt; see the notes after the results.", "values": {"filled_shells": {"Rb 4p": {"electrons_per_atom": 6.0, "centre_eV": -11.2, "lower_mark_eV": -11.4, "upper_mark_eV": -10.7}, "Tb 5d": {"electrons_per_atom": 1.8, "centre_eV": null, "lower_mark_eV": null, "upper_mark_eV": -1.2}, "Dy 5d": {"electrons_per_atom": 1.8, "centre_eV": null, "lower_mark_eV": null, "upper_mark_eV": -1.2}, "Te 5s": {"electrons_per_atom": 1.7, "centre_eV": -10.08, "lower_mark_eV": -10.9, "upper_mark_eV": -9.6}, "Te 5p": {"electrons_per_atom": 4.8, "centre_eV": -1.69, "lower_mark_eV": -2.8, "upper_mark_eV": -0.7}}, "shares_within_0.3_eV_of_the_valence_band_top_percent": {"Te 5p": 94, "Tb 5d": 2, "Dy 5d": 1, "the rest": 2}, "shares_within_0.3_eV_of_the_conduction_band_bottom_percent": {"Tb 5d": 52, "Dy 5d": 24, "Te 5p": 7, "the rest": 16}, "shares_of_the_highest_filled_state_percent": {"Te 5p": 99, "the rest": 1}, "shares_of_the_lowest_empty_state_percent": {"Tb 5d": 52, "Dy 5d": 25, "Te 5p": 6, "the rest": 18}}, "structure": {"cell": {"a": 7.771, "b": 13.46, "c": 8.824, "beta": 107.07}, "sites": [["Rb", "2a", 0, 0, 0], ["Rb", "4g", 0, 0.3329, 0], ["Tb", "4h", 0, 0.1666, 0.5], ["Dy", "2d", 0, 0.5, 0.5], ["Te", "4i", 0.2352, 0, 0.7023], ["Te", "8j", 0.2335, 0.3339, 0.7021]], "relaxed_in": "r²SCAN+rVV10", "starting_structure": "a calculated one from the Alexandria database"}, "ground_state": {"method": "r²SCAN+rVV10", "program": "our DFT code", "energy_above_hull_meV_per_atom": 0, "magnetic_order_without_4f_moments": "none"}, "notes_on_the_results": {"notes": ["Part of Tb 5d lies far down, among the s bands, which pull its lower mark down to −8.6 eV, and can pull its centre too, which comes out at −2.43 eV, so neither is given as a value.", "Part of Dy 5d lies far down, among the s bands, which pull its lower mark down to −8.8 eV, and can pull its centre too, which comes out at −2.45 eV, so neither is given as a value.", "The highest energy at which Rb 4p holds most of the states is −11.04 eV, and the next band begins 0.20 eV above that.", "The remaining notes are on the crystal's structure and ground state.", "The ground state's band edges weren't searched for again with spin–orbit coupling, so its gap with that may be too wide."]}, "run_times": {"this_property": ["Our DFT code, r²SCAN+rVV10 single point with density of states (12 atoms, 48 k-points, 567-point k-mesh for the density of states): 66 s on 16 vCPUs (AMD EPYC)."]}}